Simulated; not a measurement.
{"formula": "Ba(PF6)F", "space_group": "P-1", "property": "point defect", "of": {"defect": "F vacancy", "site": ["F", "2i", 0.2837, 0.5905, 0.5946]}, "method": {"name": "DD-RSH-CAM supercell at one k-point, with the atoms held where r²SCAN left them after a search in PBEsol, and corrected for its size", "program": "VASP 6.6.1, with our DFT code for the band gap and the permittivities, and pydefect 0.10.1 for the correction", "known_error": "Seven anion vacancies' levels were 0.2 eV from measured ones on average."}, "notes": ["In our tests on seven alkali halides, DD-RSH-CAM's gap was within 0.45 eV of the measured one in five, and 0.8 and 1.3 eV too wide in the two fluorides. So this gap may be too wide, and levels may lie nearer one edge or both than is given.", "The remaining notes are on the crystal's structure and ground state.", "The gap of a halide in r²SCAN is typically 25 to 35% too narrow, by our tests."], "caution": "Some of these results are doubtful; see the notes after them.", "values": {"host_band_gap_eV": 12.8, "stable_charges": [1, -1], "transition_levels": [{"charges": "+1/-1", "above_valence_band_eV": 8.5, "below_conduction_band_eV": 4.3}]}, "structure": {"cell": {"a": 4.705, "b": 7.306, "c": 7.516, "alpha": 106.23, "beta": 102.12, "gamma": 90.3}, "sites": [["Ba", "2i", 0.1691, 0.3317, 0.2772], ["P", "2i", 0.3576, 0.1907, 0.7951], ["F", "2i", 0.1096, 0.0691, 0.8459], ["F", "2i", 0.1492, 0.1808, 0.5941], ["F", "2i", 0.2149, 0.386, 0.8942], ["F", "2i", 0.2837, 0.5905, 0.5946], ["F", "2i", 0.3951, 0.6865, 0.2478], ["F", "2i", 0.4367, 0.7954, 0.9973], ["F", "2i", 0.5048, 0.0045, 0.2964]], "relaxed_in": "r²SCAN", "starting_structure": "a guess, made by putting other elements into another crystal's structure, and relaxing or resizing it with learned potentials"}, "ground_state": {"method": "r²SCAN", "program": "our DFT code", "energy_above_hull_meV_per_atom": 0, "magnetic_order": "none"}, "notes_on_the_results": {"notes": ["Charges from +1 to −1 were calculated, in a supercell of 90 atoms whose images lie 10.7 Å apart. There, at one mean-value k-point, away from Γ, VASP relaxed nine defect structures with PBEsol, and then, with r²SCAN, the best at each charge that the defect held. A relaxation stops, often at its first step in the second functional, once it is predicted to gain under 4 meV more in the first or 8 meV in the second, and that gain is counted. One that runs out of steps may have up to 50 meV left. The size correction (after Kumagai and Oba) uses a static permittivity of 6.5 to 7.9 by axis. Of three sites it is on the one that is lowest at a charge of +1, by 1.34 and 1.40 eV in PBEsol. Its other charges were started only there, and on another site its levels may differ. Of the seven sites that F has, only three were calculated.", "VASP then ran DD-RSH-CAM on three of the defect's structures and on the perfect cell, with the atoms held. Those are the states that were stable in r²SCAN or might become so, and the hybrid hasn't tested any other charge. The valence-band top is the perfect cell's highest level, moved by r²SCAN's step from its k-point to the true top, and the gap of 12.8 eV is DD-RSH-CAM's by our DFT code. DD-RSH-CAM's share of exact exchange falls from 100% at short range to 48% at long range, which is the inverse of the crystal's electronic permittivity, and is half way between at 0.3 Å.", "As the Fermi level rises through the gap, the defect's charge goes from +1 to −1. (+1/−1) lies 8.50 eV above the valence-band top and 4.30 eV below the conduction-band bottom. It takes more than one electron at once (negative U), and there the charge 0 lies 0.38 eV higher.", "Counting from the valence-band top, the study from r²SCAN's energies, in HSE06's gap of 8.7 eV, has (+1/−1) at 5.21 eV. That puts (+1/−1) 3.47 eV below HSE06's conduction-band bottom.", "At a charge of +1, its 3 nearest Ba (at first 2.52 to 2.55 Å away) move about 0.2 Å outwards, and its 8 nearest F (at first 2.85 to 3.05 Å away) move by 0.1 to 0.3 Å inwards. At a charge of −1, one F atom nearby moves 2.9 Å, into the empty site (so that the vacancy is then on that atom's site), and then has 3 Ba at 2.53 to 2.60 Å and 7 F at 2.84 to 3.08 Å.", "At a charge of −1, DD-RSH-CAM leaves a force of 2.1 eV/Å, net of any in the perfect cell, on an atom, so that state might gain up to some tenths of an eV by relaxing.", "At a charge of −1 the vacancy has moved from the site that is named to a neighbouring one, which may be of another kind. Only the nearest neighbours are listed, so longer bonds may be left out."]}, "run_times": {"this_property": ["Our DFT code, r²SCAN DFPT permittivity and Born charges with their ground state (18 atoms, 45 k-points, further k-points of its own for the field's response): 12 s on 16 vCPUs (AMD EPYC).", "Our DFT code, RPA@r²SCAN dielectric matrix at one q-point with its ground state (18 atoms, 2 k-points, 1,009 empty bands, 150 eV screening cutoff): 23 s on 16 vCPUs (Intel Xeon).", "Our DFT code, DD-RSH-CAM single point (18 atoms, 24 k-points): 77 s on 16 vCPUs (Intel Xeon).", "Our DFT code, r²SCAN single point (18 atoms, 45 k-points): 16 s on 4 vCPUs (Intel Xeon).", "Our DFT code, HSE06 single point (18 atoms, 24 k-points): 69 s on 16 vCPUs (Intel Xeon).", "Our DFT code, r²SCAN single point with band energies (18 atoms, 96 k-points, bands at 4 k-points): 17 s on 16 vCPUs (Intel Xeon).", "Our DFT code, r²SCAN DFPT Γ-point phonons, permittivity and Born charges with their ground state (18 atoms, 45 k-points, further k-points of its own for the field's response): 32 s on 16 vCPUs (AMD EPYC).", "pydefect, finite-size charge corrections, 10 runs: 2 to 4 s each on 4 vCPUs, summing to 26 s.", "Its runs, timed or not, include those on the perfect crystal, and the semilocal search for the defect's structures."]}}